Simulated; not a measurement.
{"formula": "FrV5Te8", "space_group": "C2/m", "property": "band gap", "method": {"name": "HSE06, without phonons or spin–orbit coupling", "program": "dft", "known_error": "In our tests HSE06 left no gap in two magnets that are measured to have one of about 1 eV or more."}, "notes": ["The calculation keeps the crystal's symmetry, so it could miss a gap that needs orbitals or charges to order, or atoms to pair.", "The remaining notes are on the crystal's structure and ground state.", "Nearly all the compounds of Fr from which the hull is built are copies of like elements' compounds, so a missing competing phase is likelier than usual.", "r²SCAN+rVV10 can give a metal moments that are too large, or that the real one lacks, and can choose the wrong order.", "r²SCAN's large moments on V made several metals' volumes over 5% too large in our tests."], "values": {"band_gap_eV": 0.0}, "structure": {"cell": {"a": 20.18, "b": 3.956, "c": 9.843, "beta": 103.7}, "sites": [["Fr", "2a", 0, 0, 0], ["V", "2d", 0, 0.5, 0.5], ["V", "4i", 0.1537, 0, 0.5016], ["V", "4i", 0.2048, 0, 0.8307], ["Te", "4i", 0.0697, 0, 0.6733], ["Te", "4i", 0.2588, 0, 0.3466], ["Te", "4i", 0.3319, 0, 0.0065], ["Te", "4i", 0.4092, 0, 0.6691]], "relaxed_in": "r²SCAN+rVV10", "starting_structure": "a guess, made by putting other elements into another crystal's structure, with its cell estimated from like compounds, by learned potentials and a fit to DFT's volumes"}, "ground_state": {"method": "r²SCAN+rVV10", "program": "dft", "energy_above_hull_meV_per_atom": 0, "band_gap_eV": 0.0, "band_gap_with_spin_orbit_eV": 0.0, "magnetic_order": "ferromagnetic"}, "notes_on_the_results": {"notes": ["Neither spin has a gap at the Fermi level in HSE06.", "The remaining notes are on the crystal's structure and ground state.", "Spin–orbit coupling takes the ground state's density of states at the Fermi level from 0.43 to 0.34 per eV per atom."]}, "run_times": {"this_property": ["HSE06 single point with band energies, 2 runs (14 atoms, 15 k-points, bands at 14 k-points, spin-polarised): 75 to 97 s each on 32 vCPUs (Intel Xeon).", "PBEsol+U single point, 6 runs (14 atoms, 10 k-points, spin-polarised): 25 to 80 s each on 4 vCPUs (Intel Xeon), summing to 5.0 min.", "PBEsol+U search for the lowest filling of the orbitals (14 atoms, 10 k-points, spin-polarised, light settings): 8.2 min on 4 vCPUs (Intel Xeon).", "Together these used 2.4 vCPU-hours."]}}